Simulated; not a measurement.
{"formula": "SnP2Se6", "space_group": "R3", "property": "Mössbauer parameters", "of": {"nucleus": "119Sn"}, "method": {"name": "r²SCAN+rVV10", "program": "dft", "known_error": "In our tests its isomer shifts missed 27 measured ones by 0.12 mm/s on average, and its splittings were typically a quarter off, and too large for tin(II)."}, "notes": ["The parameters are for atoms at rest. Velocities are for the γ ray of 23.87 keV. The splitting has the sign of eQVzz, for the excited level's tabulated quadrupole moment Q of −132 mb (Stone, IAEA, INDC(NDS)-0833, 2021).", "The isomer shift is against CaSnO₃ or SnO₂, from the density at the nucleus by a straight line that is fitted to the measured shifts of 27 sites. How well it ranks similar crystals hasn't been tested.", "Spin–orbit coupling is left out, which can move the gradients at and beside Sn. In our tests it moved some heavy elements' by next to nothing, and Bi's in Bi₂Se₃ by over half."], "caution": "The crystal's structure or ground state is in some doubt; see the notes after the results.", "values": {"sites": {"Sn": {"isomer_shift_mm_per_s": 1.54, "quadrupole_splitting_mm_per_s": 0.08, "Vzz_1e21_V_per_m2": -1.02, "asymmetry": 0, "Vzz_axis": "along c"}}}, "structure": {"cell": {"a": 6.359, "c": 20.079}, "sites": [["Sn", "3a", 0, 0, 0], ["P", "3a", 0, 0, 0.2758], ["P", "3a", 0, 0, 0.3876], ["Se", "9b", 0.0018, 0.6614, 0.5796], ["Se", "9b", 0.0036, 0.3362, 0.0852]], "relaxed_in": "r²SCAN+rVV10", "starting_structure": "a calculated one, made by putting other elements into a structure from the Materials Project or the Crystallography Open Database and relaxing it with the learned potential PET-OMat"}, "ground_state": {"method": "r²SCAN+rVV10", "program": "dft", "energy_above_hull_meV_per_atom": 0, "magnetic_order": "none"}, "notes_on_the_results": {"notes": ["By Löwdin's projections, Sn's valence shell holds 1.30 s and 2.06 p electrons, of which the p orbital along the axis of Vzz holds 0.69 electrons, and the two across it 0.69 each on average. These counts move charge from anions to cations, so they compare only between sites with like neighbours, and to about 0.03 electron. In our tests an imbalance of under 0.2 electron followed the gradient poorly. In a few test crystals an s electron was worth about +3.6 mm/s of shift, and a p electron −0.4.", "The remaining notes are on the crystal's structure and ground state.", "At its size, the gap in r²SCAN+rVV10 is typically 20 to 40% too narrow, by our tests, and can be under half the real one."]}, "run_times": {"this_property": ["r²SCAN+rVV10 single point with electric field gradients (9 atoms, 196 k-points): 30 s on 4 vCPUs (AMD EPYC).", "r²SCAN+rVV10 single point (9 atoms, 196 k-points): 33 s on 4 vCPUs (AMD EPYC).", "Together these used 4.2 vCPU-minutes."]}}